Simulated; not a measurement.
{"defect": "P in place of Si", "passivant": "H", "place": "3.8 Å into the Si from interface 1, Si(001) under Si₃N₄", "stack": "Si₃N₄ on Si(001)", "series": ["H beside an impurity on one Si site of Si (at Si97) in a stack of Si₃N₄ on Si(001), by the impurity", "H beside P on the Si site of Si in a stack of Si₃N₄ on Si(001), by its depth at interface 1, Si(001) under Si₃N₄"], "model": "The clean cell has 253 atoms and is 11.5 × 11.5 Å in the plane. It repeats 19 Å of Si and 10 Å of amorphous Si₃N₄, with no vacuum. In the plane the Si has r²SCAN's lattice constant (a = 5.444 Å). The film is one small network of about 2.9 g/cm³, which stands in for the glass. 12% of its atoms are H, which its band edges and permittivity leave out. The channel's atoms with one, two and three bonds to N number 1, 6 and 2 at interface 1, and 2, 5 and 3 at interface 2. The cell has one twofold N atom and one fourfold N atom. The cell is one of 48 networks that were annealed by switching bonds under a model of springs, with 18 H atoms on chosen sorts of site. The learned potential PET-MAD relaxed the lowest, and r²SCAN chose among eight for a low energy, a clean gap, a small field in the channel and a usual density. The cell was aged until 47 anneals and pushes with PET-MAD proposed nothing that r²SCAN put 0.01 eV lower. r²SCAN then relaxed its atoms and its period. A real interface has many local structures, and this is only one.", "method": "Plane-wave PAW DFT in our DFT code, with waves that fade out about a cutoff of 510 eV and end at 561, the one k-point (¼, ¼, ¼) and 0.01 eV of Gaussian smearing. The meta-GGA r²SCAN and the screened hybrid HSE06 each relaxed all the atoms, at a fixed lattice. The learned potential PET-MAD, which knows no charge, relaxed 46 starts of the bare defect and 80 with the passivant, and proposed their forms. Rough neutral single points, and then the relaxed states' orbitals, suggested which charges could be stable with the Fermi level between about -0.3 and 1.4 eV on HSE06's scale below. No charge past ±4 was tried, nor past ±2 in a cell that differs from the clean one only by an O atom or an added H. r²SCAN relaxed the likeliest forms, and any that were built by rule, with the charge +1, 0 or −1 when bare and +2, +1 or 0 with the passivant. In each charge that the bare defect or the passivated one held, it also relaxed any new form among the lowest two that another learned potential found from those forms and 32 or more distortions. For the bare and the passivated defect that search had two rounds, whose starts and forms are counted together, repeats included. The second had more and other distortions, and handed up to twice as many forms to r²SCAN. Since the first binding energies suggested that the two cells had settled differently, each was then also started from the other's stable states, with the passivant taken out or put in as ions. The search also started again from lower forms that other searches of this cell had reached. HSE06 relaxed the lowest of them, and further starts. Each charge's lowest state was then solved again with a free spin and a search for lower electronic states. A charge counts only if it stays at the defect, and its periodic images are removed by this study's own solution of Komsa and Pasquarello's model for layered dielectrics. The single points are only of the charges that HSE06 holds. So small a cell can't show a shallow level. A layer's band edges are calculated apart, in the same functional on a k-mesh, and lined up by the potential at its inner atoms. They are the bulk material's, and lack a thin layer's confinement, though a monolayer's are those of the lone sheet. A crystal's have r²SCAN's shift from spin–orbit coupling, which nothing else has, and a glass's lie in the tails of its bands. No energy has vibrations or temperature.", "known_errors": "Against 10 measured activation energies of H₂'s reaction with dangling bonds and of the H's loss, with zero-point terms, HSE06 was 0.35 eV off on average (16% of their size). That missed our marks, but beat predicting no change between like cases. The others' mean misses were: HISS 0.36 eV (17%), r²SCAN 0.39 eV (18%). At the Si and Ge of a channel, its barriers counted from H₂ in the gas were on average 0.33 eV too low (21%), and its energies to free an H atom 0.48 eV too high (18%). Some of the measured barriers count from H₂ dissolved in the oxide, which could move that first error by 0.1 eV (6%) either way. Those are all in Si, SiGe, SiC or SiO₂, and no other material's, passivant's or step's energy was checked. r²SCAN's anharmonic X–H stretches were on average 2.6% from 12 measured ones, some of them on free surfaces. That failed our check, as it did no better between like cases than predicting no change. Against 10 measured levels of dangling bonds at Si and SiC under SiO₂, HSE06 was 0.58 eV off on average (28% of the gap). That failed our check, as it did no better between like cases than predicting no change. On Si its +1/0 levels were on average 0.31 eV too low (28%), and its 0/−1 levels 0.13 eV too high (12%). On SiC those of a C adatom over a second-layer C, which may not be the measured centre, were 2.01 eV too high (62%). Against 46 measured levels of main-group defects in bulk crystals, placed in the middle of such stacks' channels, HSE06 gave a value for 43, and was 0.13 eV off on average (7% of the gap). That missed our marks, but beat predicting no change between like cases. Against 24 measured levels of transition metals placed likewise, HSE06 was 0.18 eV off on average (13% of the gap). That passed our check. Against 9 measured levels in insulators, which are less surely assigned, HSE06 gave a value for 7, and was 0.54 eV off on average (8% of the insulator's calculated gap), mostly too low. That missed our marks, but beat predicting no change between like cases. Against 36 measured valence offsets at insulators, HSE06 was 0.73 eV off on average (36% of their size), mostly too low. That missed our marks, but beat predicting no change between like cases. HSE06's isotropic hyperfine couplings were a median of 22% from 9 measured ones. That missed our marks, but beat predicting no change between like cases. This stack's HSE06 barrier for holes from Si into amorphous Si₃N₄, as a mean over its interfaces, is 0.43 eV (23%) under the median of 5 laboratories' measurements. This stack's HSE06 barrier for electrons from the valence edge of Si into amorphous Si₃N₄, as a mean over its interfaces, is 0.20 eV (6%) under one laboratory's measurement. At the nitride's K centre (a dangling bond on Si with three N behind it), HSE06 had the neutral's spin on that Si, as measured, at 6 of 6 sites, and the measured negative U at 2 of 6 sites (with no value at 1). The mean of its two levels was 1.22 eV too low (27% of the gap). This is no independent check. A 4×4 k-mesh moved r²SCAN's formation energies of seven defects by up to 0.03 eV (about 1%) in a stack on Si that is 12 Å wide, and a Si vacancy's by 0.18 eV (about 5%) in one of 11 Å. The search for forms had one round unless the method says two, and it can miss a lower one, above all in a glass. After one round, a harder search put some charge over 0.1 eV lower in r²SCAN in 18 of 70 random defects, by 0.55 eV on average (19% of those formation energies) and up to 1.3. After two, a third round did so in 8 of 50 others, by 0.47 eV on average (23% of those formation energies) and up to 1.0. A state with fewer than two unpaired electrons had our DFT code's light search for lower electronic states, and its standard one lowered none of 180 such states. In 139 defects, VASP's r²SCAN levels on the same structures differed by 0.02 eV on average (0.8% of the first layer's HSE06 gap). In 73 cases drawn at random, a wider search from another seed found a passivated form over 0.1 eV lower in r²SCAN for 21, by up to 3.44 eV (74% of its binding energy). In 69 cases, VASP's r²SCAN binding energy on the same structures differed by 0.03 eV on average (0.5%).", "notes": ["In HSE06's charge +1 and 0 the passivant isn't bonded to P254, as it is in the rest. A level between the two sorts moves the passivant, which may have a barrier.", "The lone interstitial: In HSE06's charge +1 it brings the new bonds Si55–H254 and Si65–H254. In HSE06's charge −1 it brings the new bond Si55–H254.", "Bare: None of the other charges that were tried gave HSE06 a deep level in that range. This cell can't show a shallow level."], "conventions": "Edges, levels and orbitals count from each functional's own valence edge of Si, where that layer comes nearest to the bare defect, though a lone interstitial inside that layer counts from the edge at its own place. A built-in field makes that edge vary with depth, which moves any energy that changes the charge. A binding energy is what it takes to remove the passivant, and a reaction energy is negative where passivation gives energy off. An energy at an edge or at mid-gap has the Fermi level there in Si, and each defect in its lowest held charge. Atoms keep their numbers in the clean stack, added ones follow those, and z runs across the layers. Each near atom is at its periodic image nearest the defect, so a bond may cross the cell's edge. An IAO charge is an atom's charge in our DFT code's intrinsic atomic orbitals.", "band_edges_eV": {"HSE06": {"Si": {"valence": 0.0, "conduction": 1.13}, "amorphous Si₃N₄": {"valence": -1.53, "conduction": 2.91}}, "HISS": {"Si": {"valence": 0.0, "conduction": 1.41}, "amorphous Si₃N₄": {"valence": -1.82, "conduction": 3.46}}, "TASK": {"Si": {"valence": 0.0, "conduction": 1.0}, "amorphous Si₃N₄": {"valence": -1.42, "conduction": 3.09}}, "r²SCAN": {"Si": {"valence": 0.0, "conduction": 0.76}, "amorphous Si₃N₄": {"valence": -1.19, "conduction": 2.36}}, "G₀W₀ from HSE06, in the bulk crystal, on HSE06's scale, with no like correction to the defect's levels": {"known_error": "G₀W₀'s edges aren't shown to be better than the hybrids'. It has no vertex terms or vibrations, its gap of Si is 1.41 eV, or 26% over the 1.12 measured at room temperature, and a start from r²SCAN made seven crystals' gaps 6 to 15% narrower.", "Si": {"valence": -0.55, "conduction": 0.86}}}, "binding_energy_eV": {"against a free H atom": {"with both in charge +1": {"HSE06": 1.64, "HISS": 1.7, "r²SCAN": 1.75}, "at the valence edge": {"HSE06": 1.91, "HISS": 2.08, "r²SCAN": 1.75}, "at mid-gap": {"HSE06": 1.64, "HISS": 1.7, "r²SCAN": 1.75}, "at the conduction edge": {"HSE06": 1.85, "HISS": 1.9, "r²SCAN": 1.84}}, "against interstitial H, as found at one place 8.5 Å into the Si": {"at the valence edge, where HSE06 gives that the charge +1": {"HSE06": 0.39, "r²SCAN": 0.37}, "at mid-gap, where HSE06 gives that the charge +1": {"HSE06": 0.68, "r²SCAN": 0.75}, "at the conduction edge, where HSE06 gives that the charge −1": {"HSE06": 0.92, "r²SCAN": 0.94}}}, "reaction_energy_at_mid-gap_eV": {"exchanging atoms with H₂ molecules": {"HSE06": 0.63, "HISS": 0.56, "r²SCAN": 0.59}}, "effect on the gap of Si": {"bare, it has the charge +1 across the gap, as a fixed charge or an ionised donor; with the passivant, it has a deep level in the gap": ["HSE06", "HISS", "TASK", "r²SCAN"]}, "lowest_held_charges_as_the_Fermi_level_rises_through_that_gap": {"bare": {"HSE06": ["+1"], "HISS": ["+1"], "TASK": ["+1"], "r²SCAN": ["+1"]}, "passivated": {"HSE06": ["+2", "+1", "0"], "HISS": ["+2", "+1", "0"], "TASK": ["+1", "0"], "r²SCAN": ["+1", "0"]}}, "charge_transition_levels_eV": {"bare": "No deep level was found.", "passivated": {"+2/+1": {"HSE06": 0.27, "HISS": 0.38, "TASK": -0.18}, "+1/0": {"HSE06": 0.91, "HISS": 1.2, "TASK": 0.75, "r²SCAN": 0.67}}}, "agreement_of_the_functionals": {"spread_of_the_binding_energy_at_mid-gap": "0.11 eV, or 7% of HSE06's binding energy", "all_give_the_reaction_with_the_elements_one_sign": true}, "bare_at_mid-gap_in_HSE06": [{"charge": "+1", "net_spin_moment_mu_B": 0, "atoms": [{"atom": "P254", "bonds_angstrom": {"Si104": 2.299, "Si85": 2.359, "Si87": 2.367, "Si105": 2.423}, "bond_angles_degrees": [97.3, 103.9, 108.3, 109.9, 117.8, 119.1], "iao_charge": -0.04}], "new_bonds_angstrom": {"Si85–P254": 2.36, "Si87–P254": 2.37, "Si104–P254": 2.3, "Si105–P254": 2.42}, "largest_move_of_a_host_atom_angstrom": {"within 5 Å": 0.03, "beyond": 0.08}, "included_correction_for_periodic_images_eV": 0.07}], "passivated_in_HSE06": [{"charge": "+2", "net_spin_moment_mu_B": 0, "atoms": [{"atom": "P254", "bonds_angstrom": {"H255": 1.424, "Si104": 2.302, "Si87": 2.329, "Si85": 2.329}, "bond_angles_degrees": [102.9, 102.9, 109.5, 111.7, 113.0, 115.5], "iao_charge": 0.12}, {"atom": "H255", "bonds_angstrom": {"P254": 1.424}, "iao_charge": 0.0}], "new_bonds_angstrom": {"Si85–P254": 2.33, "Si87–P254": 2.33, "Si104–P254": 2.3, "Si105–N245": 1.93, "P254–H255": 1.42}, "largest_move_of_a_host_atom_angstrom": {"within 5 Å": 1.02, "beyond": 0.23}, "included_correction_for_periodic_images_eV": 0.2}, {"charge": "+1", "net_spin_moment_mu_B": 1, "atoms": [{"atom": "P254", "bonds_angstrom": {"Si104": 2.291, "Si85": 2.37, "Si87": 2.38, "Si105": 2.404}, "bond_angles_degrees": [87.4, 102.8, 108.8, 110.2, 122.0, 123.6], "iao_charge": -0.07}, {"atom": "H255", "bonds_angstrom": {"Si105": 1.552}, "iao_charge": -0.08}, {"atom": "Si95", "bonds_angstrom": {"Si83": 2.342, "Si86": 2.343, "Si102": 2.355}, "bond_angles_degrees": [111.0, 111.2, 114.0], "iao_charge": -0.01, "iao_charge_in_the_clean_stack": 0.01}, {"atom": "Si105", "bonds_angstrom": {"H255": 1.552, "P254": 2.404, "Si114": 2.435, "Si109": 2.448}, "bond_angles_degrees": [99.4, 101.1, 105.3, 105.5, 105.7, 134.6], "iao_charge": 0.13, "iao_charge_in_the_clean_stack": -0.03}], "new_bonds_angstrom": {"Si85–P254": 2.37, "Si87–P254": 2.38, "Si104–P254": 2.29, "Si105–P254": 2.4, "Si105–H255": 1.55}, "broken_bonds_angstrom": {"Si95–Si105": 3.54}, "largest_move_of_a_host_atom_angstrom": {"within 5 Å": 0.54, "beyond": 0.17}, "hirshfeld_spins": {"Si95": 0.4, "Si105": 0.13}, "hyperfine_couplings_MHz": [{"atom": "Si95", "isotope": "Si-29", "isotropic": -290.3, "principal_values": [-406.6, -232.3, -232.0]}, {"atom": "Si105", "isotope": "Si-29", "isotropic": -162.7, "principal_values": [-205.0, -141.9, -141.2]}, {"atom": "H255", "isotope": "H-1", "isotropic": -50.2, "principal_values": [-67.4, -66.8, -16.3]}, {"atom": "P254", "isotope": "P-31", "isotropic": 24.1, "principal_values": [18.8, 20.5, 32.9]}], "localised_orbitals": [{"eV": -0.03, "spin": "up", "filling": 1.0, "share_on_the_near_atoms": 0.7, "largest_shares": {"Si95": 0.27, "H255": 0.11, "Si105": 0.09, "Si94": 0.04}}, {"eV": 1.06, "spin": "down", "filling": 0.0, "share_on_the_near_atoms": 0.63, "largest_shares": {"Si95": 0.21, "H255": 0.09, "Si105": 0.08, "Si83": 0.04}}], "included_correction_for_periodic_images_eV": 0.06, "near_atoms_angstrom": {"H255": [0.0, 1.16, 0.94], "Si105": [-0.03, -0.27, 1.54], "P254": [0.0, -1.54, -0.5], "Si95": [0.0, 2.57, -0.58], "Si85": [-1.86, -1.61, -1.97], "Si87": [1.85, -1.59, -2.0], "Si114": [2.22, -0.67, 2.37], "Si109": [-2.28, -0.57, 2.46], "Si83": [-1.94, 2.28, -1.84], "Si86": [1.92, 2.26, -1.89], "Si104": [-0.02, -3.43, 0.8], "N245": [0.0, 1.27, 4.05], "Si93": [-3.84, -1.72, -0.73], "Si99": [3.83, -1.73, -0.79], "Si102": [0.09, 4.61, 0.59], "N201": [-1.26, 3.63, 3.16], "Si183": [0.14, 3.02, 4.02], "N127": [1.6, 3.56, 3.33], "Si94": [0.02, -5.17, -0.81]}}, {"charge": "0", "net_spin_moment_mu_B": 0, "atoms": [{"atom": "P254", "bonds_angstrom": {"Si104": 2.269, "Si85": 2.355, "Si87": 2.366, "Si105": 2.447}, "bond_angles_degrees": [88.0, 102.1, 109.2, 110.3, 122.2, 123.3], "iao_charge": -0.07}, {"atom": "H255", "bonds_angstrom": {"Si95": 1.55}, "iao_charge": -0.06}, {"atom": "Si95", "bonds_angstrom": {"H255": 1.55, "Si83": 2.338, "Si86": 2.343, "Si102": 2.352}, "bond_angles_degrees": [104.8, 107.4, 107.5, 110.9, 111.6, 114.1], "iao_charge": 0.01, "iao_charge_in_the_clean_stack": 0.01}, {"atom": "Si105", "bonds_angstrom": {"Si114": 2.385, "Si109": 2.406, "P254": 2.447}, "bond_angles_degrees": [98.9, 102.8, 131.8], "iao_charge": -0.17, "iao_charge_in_the_clean_stack": -0.03}], "new_bonds_angstrom": {"Si85–P254": 2.36, "Si87–P254": 2.37, "Si95–H255": 1.55, "Si104–P254": 2.27, "Si105–P254": 2.45}, "broken_bonds_angstrom": {"Si95–Si105": 3.53}, "largest_move_of_a_host_atom_angstrom": {"within 5 Å": 0.59, "beyond": 0.2}, "localised_orbitals": [{"eV": 0.72, "spin": "both", "filling": 1.0, "share_on_the_near_atoms": 0.78, "largest_shares": {"Si105": 0.29, "H255": 0.12, "Si95": 0.09, "Si114": 0.05}}], "included_correction_for_periodic_images_eV": 0.0}], "hydrogen's_vibrations_in_r²SCAN": {"charge": "+1", "stretches_with_only_that_bond's_atoms_moving_per_cm": [{"bond": "Si105–H255", "length_angstrom": 1.578, "with_H": {"harmonic": 1279}, "with_D": {"harmonic": 920}}], "harmonic_modes_of_its_H_with_all_other_atoms_held_per_cm": [557, 683, 1311], "their_zero_point_energy_eV": {"H": 0.158, "D": 0.112}}, "higher_forms_with_the_passivant": {"charge +2": {"HSE06": [{"eV_higher": 0.19, "net_spin_moment_mu_B": 0, "new_bonds_angstrom": {"Si85–P254": 2.37, "Si87–P254": 2.38, "Si104–P254": 2.3, "Si105–P254": 2.38, "Si105–H255": 1.64}, "broken_bonds_angstrom": {"Si95–Si105": 3.45}}], "r²SCAN": [{"eV_higher": 0.07, "net_spin_moment_mu_B": 0, "new_bonds_angstrom": {"Si85–P254": 2.37, "Si87–P254": 2.38, "Si104–P254": 2.3, "Si105–P254": 2.39, "Si105–H255": 1.64}, "broken_bonds_angstrom": {"Si95–Si105": 3.45}}, {"eV_higher": 0.49, "net_spin_moment_mu_B": 0, "new_bonds_angstrom": {"Si85–P254": 2.38, "Si87–P254": 2.38, "Si100–H255": 1.59, "Si104–P254": 2.3, "Si105–P254": 2.42, "Si109–H255": 1.61}, "broken_bonds_angstrom": {"Si100–Si109": 3.06}}, {"eV_higher": 0.59, "net_spin_moment_mu_B": 0, "new_bonds_angstrom": {"Si83–H255": 1.71, "Si85–P254": 2.32, "Si87–P254": 2.32, "Si95–H255": 1.6, "Si104–P254": 2.3, "Si105–N245": 1.98}, "broken_bonds_angstrom": {"Si83–Si95": 3.24}}, {"eV_higher": 0.82, "net_spin_moment_mu_B": 0, "new_bonds_angstrom": {"Si85–P254": 2.36, "Si87–P254": 2.36, "Si94–P254": 2.35, "Si104–Si105": 2.33, "Si104–P254": 2.25, "Si105–H255": 1.51}, "broken_bonds_angstrom": {"Si94–Si104": 3.36, "Si95–Si105": 4.17}}, {"eV_higher": 1.02, "net_spin_moment_mu_B": 0, "new_bonds_angstrom": {"Si85–P254": 2.35, "Si104–P254": 2.28, "Si105–P254": 2.39, "P254–H255": 1.47}}, {"eV_higher": 1.05, "net_spin_moment_mu_B": 0, "new_bonds_angstrom": {"Si87–P254": 2.36, "Si104–P254": 2.28, "Si105–P254": 2.39, "P254–H255": 1.48}}]}, "charge +1": {"HSE06": [{"eV_higher": 0.42, "net_spin_moment_mu_B": 1, "new_bonds_angstrom": {"Si85–P254": 2.36, "Si87–P254": 2.36, "Si94–P254": 2.35, "Si104–Si105": 2.33, "Si104–P254": 2.25, "Si105–H255": 1.5}, "broken_bonds_angstrom": {"Si94–Si104": 3.35, "Si95–Si105": 4.09}}, {"eV_higher": 0.61, "net_spin_moment_mu_B": 1, "new_bonds_angstrom": {"Si85–P254": 2.33, "Si87–P254": 2.33, "Si104–P254": 2.31, "Si105–N245": 1.95, "P254–H255": 1.43}, "broken_bonds_angstrom": {"Si95–Si105": 3.04}}], "r²SCAN": [{"eV_higher": 0.48, "net_spin_moment_mu_B": 1, "new_bonds_angstrom": {"Si85–P254": 2.36, "Si87–P254": 2.36, "Si94–P254": 2.35, "Si104–Si105": 2.33, "Si104–P254": 2.25, "Si105–H255": 1.5}, "broken_bonds_angstrom": {"Si94–Si104": 3.35, "Si95–Si105": 4.06}}, {"eV_higher": 0.66, "net_spin_moment_mu_B": 1, "new_bonds_angstrom": {"Si85–P254": 2.33, "Si87–P254": 2.33, "Si104–P254": 2.31, "Si105–N245": 1.96, "P254–H255": 1.43}, "broken_bonds_angstrom": {"Si95–Si105": 3.03}}, {"eV_higher": 0.73, "net_spin_moment_mu_B": 1, "new_bonds_angstrom": {"Si85–P254": 2.29, "Si87–P254": 2.28, "Si104–P254": 2.27, "Si105–H255": 1.64, "P254–H255": 1.72}}, {"eV_higher": 0.83, "net_spin_moment_mu_B": 1, "new_bonds_angstrom": {"Si85–P254": 2.32, "Si87–H255": 1.66, "Si104–P254": 2.25, "Si105–P254": 2.34, "P254–H255": 1.63}}, {"eV_higher": 0.86, "net_spin_moment_mu_B": 1, "new_bonds_angstrom": {"Si85–H255": 1.65, "Si87–P254": 2.32, "Si104–P254": 2.26, "Si105–P254": 2.35, "P254–H255": 1.64}}, {"eV_higher": 1.0, "net_spin_moment_mu_B": 1, "new_bonds_angstrom": {"Si85–P254": 2.35, "Si87–P254": 2.34, "Si104–P254": 2.3, "Si105–P254": 2.36, "Si105–H255": 1.53}, "broken_bonds_angstrom": {"Si105–Si114": 3.23}}, {"eV_higher": 1.09, "net_spin_moment_mu_B": 1, "new_bonds_angstrom": {"Si85–P254": 2.37, "Si87–P254": 2.37, "Si100–H255": 1.6, "Si104–P254": 2.3, "Si105–P254": 2.42}}, {"eV_higher": 1.2, "net_spin_moment_mu_B": 1, "new_bonds_angstrom": {"Si85–P254": 2.36, "Si87–P254": 2.38, "Si105–P254": 2.46, "P254–H255": 1.48}}]}, "charge 0": {"HSE06": [{"eV_higher": 0.03, "net_spin_moment_mu_B": 0, "new_bonds_angstrom": {"Si85–P254": 2.37, "Si87–P254": 2.38, "Si104–P254": 2.29, "Si105–P254": 2.4, "Si105–H255": 1.54}, "broken_bonds_angstrom": {"Si95–Si105": 3.49}}, {"eV_higher": 0.14, "net_spin_moment_mu_B": 0, "new_bonds_angstrom": {"Si85–H255": 1.49, "Si87–P254": 2.3, "Si104–P254": 2.23, "Si105–P254": 2.31}}], "r²SCAN": [{"eV_higher": 0.1, "net_spin_moment_mu_B": 0, "new_bonds_angstrom": {"Si85–P254": 2.36, "Si87–P254": 2.36, "Si94–P254": 2.37, "Si104–Si105": 2.32, "Si104–P254": 2.26, "Si105–H255": 1.49}, "broken_bonds_angstrom": {"Si94–Si104": 3.29, "Si95–Si105": 3.78}}, {"eV_higher": 0.18, "net_spin_moment_mu_B": 0, "new_bonds_angstrom": {"Si85–H255": 1.49, "Si87–P254": 2.3, "Si104–P254": 2.23, "Si105–P254": 2.31}}, {"eV_higher": 0.28, "net_spin_moment_mu_B": 0, "new_bonds_angstrom": {"Si85–P254": 2.28, "Si87–H255": 1.49, "Si104–P254": 2.23, "Si105–P254": 2.29}}, {"eV_higher": 0.32, "net_spin_moment_mu_B": 0, "new_bonds_angstrom": {"Si85–P254": 2.25, "Si87–P254": 2.25, "Si104–P254": 2.25, "Si105–H255": 1.49}}, {"eV_higher": 0.44, "net_spin_moment_mu_B": 0, "new_bonds_angstrom": {"Si85–P254": 2.34, "Si87–P254": 2.35, "Si104–P254": 2.55, "Si105–P254": 2.37, "P254–H255": 1.53}}, {"eV_higher": 1.02, "net_spin_moment_mu_B": 0, "new_bonds_angstrom": {"Si85–P254": 2.33, "Si87–P254": 2.34, "Si104–P254": 2.34, "Si105–N245": 1.99, "P254–H255": 1.44}, "broken_bonds_angstrom": {"Si95–Si105": 3.08}}]}}, "run_times": ["r²SCAN relaxation in our DFT code, 24 runs (253 to 254 atoms): 48 to 325 s each on 16 vCPUs (AMD EPYC, Intel Xeon).", "search of the defect's forms with the learned potential PET-MAD, 7 runs (253 to 254 atoms): 196 to 618 s each on 16 vCPUs (AMD EPYC, Intel Xeon).", "r²SCAN single point with a search for lower states in our DFT code, 4 runs (253 to 254 atoms): 81 to 164 s each on 16 vCPUs (AMD EPYC).", "r²SCAN rough single points on the proposed forms in our DFT code, 13 runs (253 to 254 atoms): 26 to 188 s each on 16 vCPUs (AMD EPYC, Intel Xeon).", "r²SCAN relaxation in our DFT code, 64 runs (253 to 254 atoms): 10 to 37 s each on one H100.", "relaxations with a learned potential, and not DFT, 17 runs (253 to 254 atoms): 3 to 19 s each on one shared H100.", "r²SCAN single point with a search for lower states in our DFT code, 11 runs (253 to 254 atoms): 11 to 21 s each on one H100.", "HSE06 relaxation in our DFT code (253 atoms): 280 s on 16 vCPUs (AMD EPYC).", "HSE06 single point with a search for lower states in our DFT code (253 atoms): 389 s on 32 vCPUs (AMD EPYC).", "HSE06 relaxation in our DFT code, 17 runs (253 to 254 atoms): 14 to 48 s each on one H100.", "HSE06 single point with a search for lower states in our DFT code, 7 runs (253 to 254 atoms): 31 to 40 s each on one H100.", "HISS single point with a search for lower states in our DFT code, 4 runs (253 to 254 atoms): 49 to 58 s each on one H100.", "HISS single point with a search for lower states in our DFT code (253 atoms): 376 s on 32 vCPUs (AMD EPYC).", "TASK single point with a search for lower states in our DFT code, 4 runs (253 to 254 atoms): 11 to 16 s each on one H100.", "TASK single point with a search for lower states in our DFT code (253 atoms): 80 s on 16 vCPUs (AMD EPYC).", "r²SCAN displacements of hydrogen in our DFT code (254 atoms): 1,053 s on 16 vCPUs (Intel Xeon 6975P-C).", "HSE06 relaxation in our DFT code (254 atoms): 26 s on one H200.", "HSE06 single point with a search for lower states in our DFT code, 2 runs (254 atoms): 33 s each on one H200."]}